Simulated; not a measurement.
{"formula": "IrSe2F", "space_group": "C2/m", "property": "elastic stiffness", "method": {"name": "r²SCAN, from the stresses under strains of about 1% with the atoms relaxed, at 0 K", "program": "dft", "known_error": "In our tests of r²SCAN on semiconductors and insulators without moments, the bulk modulus was typically 6% from the measured one (167 crystals), and the shear modulus 4%, mostly too high (57). The strained cells have tetrahedra with Blöchl's correction."}, "notes": ["The constants are the independent ones, in Voigt's notation, with x along a and y in the plane of a and b.", "The first three moduli are a polycrystal's, as Hill's means of Reuss's and Voigt's bounds, and they give the sound speeds and the Debye temperature. The hydrostatic bulk modulus is a single crystal's, in the limit of zero pressure. The minimum conductivity is Cahill's estimate of what vibrations alone would carry in the same solid fully disordered, at high temperature, and isn't the crystal's.", "An elastically stable crystal can still have unstable vibrations.", "The values leave out spin–orbit coupling."], "caution": "The crystal's structure or ground state is in some doubt; see the notes after the results.", "values": {"bulk_modulus_GPa": 78.6, "shear_modulus_GPa": 37.8, "young_modulus_GPa": 97.8, "poisson_ratio": 0.29, "elastically_stable": true, "elastic_constants_GPa": {"C11": 146, "C12": 39.7, "C13": 59.2, "C22": 133, "C23": 48.2, "C33": 138, "C44": 31.5, "C55": 72.1, "C66": 23.2, "C15": -19.6, "C25": 15.8, "C35": 14.3, "C46": 11.4}, "density_g_per_cm3": 8.16, "hydrostatic_bulk_modulus_GPa": 78.2, "bulk_modulus_bounds_GPa": [78.2, 79.0], "shear_modulus_bounds_GPa": [32.3, 43.4], "universal_anisotropy_index": 1.7, "bulk_over_shear_modulus": 2.08, "young_moduli_along_x_y_z_GPa": [107, 110, 101], "linear_compressibilities_along_x_y_z_per_TPa": [3.73, 5.08, 3.97], "longitudinal_sound_speed_km_per_s": 3.98, "transverse_sound_speed_km_per_s": 2.15, "mean_sound_speed_km_per_s": 2.4, "debye_temperature_K": 269, "minimum_lattice_thermal_conductivity_W_per_m_K": 0.65}, "structure": {"cell": {"a": 6.449, "b": 10.098, "c": 4.635, "beta": 95.23}, "sites": [["Ir", "4g", 0, 0.1685, 0], ["Se", "8j", 0.1952, 0.328, 0.291], ["F", "4i", 0.1374, 0, 0.2235]], "relaxed_in": "r²SCAN", "starting_structure": "a calculated one from the Alexandria database"}, "ground_state": {"method": "r²SCAN", "program": "dft", "energy_above_hull_meV_per_atom": 34, "magnetic_order": "none"}, "notes_on_the_results": {"notes": ["The remaining notes are on the crystal's structure and ground state.", "In r²SCAN, a gap as narrow as this crystal's is often half the real one, or less."]}, "run_times": {"this_property": ["r²SCAN relaxation in a fixed cell for the elastic constants, 8 runs (8 atoms, 2,160 k-points): from 42 s (5 steps) to 99 s (6 steps) on 16 vCPUs (AMD EPYC), summing to 8.6 min."]}}